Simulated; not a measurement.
{"formula": "Fe2CoSi", "space_group": "P4mm", "property": "orbital make-up of the electronic states", "method": {"name": "r²SCAN, with Löwdin's projections of the states", "program": "our DFT code", "known_error": "In our tests on 61 crystals, our DFT code and VASP agreed within 0.05 eV on a centre and 1 point on a share nine times in ten, but another choice of orbitals often changes a share by 10 to 60% of itself, and typically moves a centre by 0.1 eV, or by 0.3 for an early metal's d and 0.7 for a metal's p."}, "notes": ["Our DFT code projects the states on free atoms' orbitals, made orthogonal by Löwdin's method, and our own script averages over energy, so counts and shares are approximate.", "A shell's centre is the mean energy of the middle 80% of its filled states, over all its element's atoms, and its marks are the means around their 10% and 90% points. Its count includes its share of the bonds, so a formally empty shell has one too.", "Energies are from the Fermi level, and states are counted down to −12 eV, or −17 for Si 3p. A shell may have gaps between its marks, so its centre is a mean and needn't be a level. Weight in a distant band can pull a mark far out, and the centre too.", "Densities of states are of both spins, and are converged to about 5%, except beside narrow peaks and in dips. Those at the Fermi level are averaged over about 0.1 eV, so beside a steep edge they take in its tail.", "The rest of the states lies in shells that aren't named, such as most elements' outer s, or in no orbital, as between the atoms. Most metals' empty p shells aren't projected on, so their neighbours' counts and shares take in part of that weight.", "The remaining notes are on the crystal's structure and ground state.", "r²SCAN puts the magnetic metals Cr, Fe and Co too low in energy beside many of their compounds, so one that has been made can seem unstable, most of all where that element is among its competing phases.", "r²SCAN can give a metal moments that are too large, or that the real one lacks, and can choose the wrong order."], "caution": "The crystal's structure or ground state is in some doubt; see the notes after the results.", "values": {"filled_shells": {"Fe 3d": {"electrons_per_atom": 6.8, "centre_eV": -2.77, "lower_mark_eV": -5.1, "upper_mark_eV": -0.9}, "Co 3d": {"electrons_per_atom": 7.9, "centre_eV": -2.67, "lower_mark_eV": -5.0, "upper_mark_eV": -1.1}, "Si 3p": {"electrons_per_atom": 3.0, "centre_eV": -5.23, "lower_mark_eV": -9.0, "upper_mark_eV": -1.9}}, "states_at_the_fermi_level_per_eV_per_atom": 0.28, "mean_states_per_eV_per_atom_in_ranges_from_the_fermi_level": {"−1.5 to 0 eV": 0.88, "−0.3 to 0 eV": 0.33, "0 to 0.3 eV": 0.26, "0 to 1.5 eV": 0.74}, "shares_at_the_fermi_level_percent": {"Fe 3d": 46, "Co 3d": 22, "Si 3p": 8, "the rest": 24}, "states_at_the_fermi_level_per_eV_per_atom_of_its_element": {"Fe 3d": 0.26, "Co 3d": 0.24, "Si 3p": 0.087}}, "structure": {"cell": {"a": 2.836, "c": 5.447}, "sites": [["Fe", "1a", 0, 0, 0], ["Fe", "1b", 0.5, 0.5, 0.2536], ["Co", "1a", 0, 0, 0.5169], ["Si", "1b", 0.5, 0.5, 0.7608]], "relaxed_in": "r²SCAN", "starting_structure": "a calculated one from the Alexandria database"}, "ground_state": {"method": "r²SCAN", "program": "our DFT code", "energy_above_hull_meV_per_atom": 102, "magnetic_order": "antiferromagnetic"}, "notes_on_the_results": {"notes": ["Within 1.5 eV of the Fermi level the density of states, per eV and atom and averaged over about 0.1 eV, is highest (1.76) at −1.25 eV. It stays above half of that from −2.98 to −0.98 eV, which reaches beyond those 1.5 eV. Within 1.5 eV of the Fermi level it is lowest (0.26) at +0.15 eV.", "The remaining notes are on the crystal's structure and ground state.", "Another structure of this formula, one from the Materials Project in space group F-43m, lies 89 meV per atom below the crystal."]}, "run_times": {"this_property": ["Our DFT code, r²SCAN single point with density of states (8 atoms, 576 k-points, 3,174-point k-mesh for the density of states, spin-polarised): 30 s on 16 vCPUs (AMD EPYC)."]}}